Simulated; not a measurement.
{"formula": "Na3Cr3GeO8", "space_group": "R-3m", "property": "magnetic ordering temperature, exchange couplings and magnons", "method": {"name": "r²SCAN+U (U = 1 eV on Cr) fit to collinear orders' energies, with a classical Monte Carlo", "program": "The DFT code and UppASD 6.0.2", "known_error": "On oxides and fluorides with a U it was mostly too low, and came within a quarter of the measured ordering temperature for 7 of 9 in our first test but only 1 of 11 in a second, where it gave 0.1 to 2 times the measured one, and it was far too high for a ferromagnetic iodide."}, "notes": ["These values belong to the calculated collinear order, which may well not be the real one, and another order would have others.", "The couplings are from the energies of collinear orders, with the relaxed crystal held. 14 runs were made, in cells of up to 30 atoms. The k-meshes have 30 to 64 points. The order's distortion, which is averaged out of the structure, is left out of these runs too. It lowers the calculated order, so the model can understate that order's stability and its ordering temperature.", "The model leaves out anisotropy, which can hold a collinear order against a small gain.", "The Curie–Weiss temperature is much rougher than an ordering temperature, and can have the wrong sign where couplings compete.", "A coupling's neighbours are the number of such pairs that an atom of its first site has, on average.", "With the same couplings, quantum spins S would have mean-field and Curie–Weiss temperatures (S + 1)/S times as large as these classical ones.", "With a U the couplings and magnons may still be too strong. Classical spins order too low, which can hide that in the temperature.", "The remaining notes are on the crystal's structure and ground state.", "In our tests on oxides, the gap in r²SCAN with a U missed measured ones by 0.5 eV on average, and was about as often too wide as too narrow.", "r²SCAN+U can choose the wrong magnetic order, or give one to a crystal that really has none."], "caution": "Some of these results are doubtful; see the notes after them.", "values": {"neel_temperature_K": null, "mean_field_temperature_K": null, "curie_weiss_temperature_K": -135, "model_keeps_the_order": false, "magnon_bandwidth_meV": null, "mean_spins_with_what_they_induce_μB": {"Cr": 3.0}, "chief_couplings": [{"pair": "Cr–Cr", "distance_Å": 2.94, "neighbours": 4, "spins": "67% opposed", "J_meV": -6.99}, {"pair": "Cr–Cr", "distance_Å": 5.1, "neighbours": 4, "spins": "33% opposed", "J_meV": -0.99}, {"pair": "Cr–Cr", "distance_Å": 5.88, "neighbours": 2, "spins": "67% opposed", "J_meV": -0.8}, {"pair": "Cr–Cr", "distance_Å": 5.88, "neighbours": 4, "spins": "67% opposed", "J_meV": -0.31}, {"pair": "Cr–Cr", "distance_Å": 6.38, "neighbours": 4, "spins": "67% opposed", "J_meV": -0.02}]}, "structure": {"cell": {"a": 5.883, "c": 16.205}, "sites": [["Na", "9d", 0.5, 0, 0.5], ["Cr", "9e", 0.5, 0, 0], ["Ge", "3a", 0, 0, 0], ["O", "6c", 0, 0, 0.2681], ["O", "18h", 0.159, 0.841, 0.0628]], "relaxed_in": "r²SCAN+U (U = 1 eV on Cr)", "starting_structure": "a calculated one from the Alexandria database"}, "ground_state": {"method": "r²SCAN+U", "program": "dft", "energy_above_hull_meV_per_atom": 0, "magnetic_order": "antiferromagnetic", "kind_of_order_is_decided_in_this_method": false}, "notes_on_the_results": {"notes": ["They are fitted to E = −Σ J e·e over pairs of unit vectors, so a positive J favours parallel spins. There are 7 couplings, out to 6.4 Å, which take in those of longer bonds. Of the couplings, 2 are too small to tell from none, and taken as none. The fit misses the energies by 0.01 meV per spin, where those energies span 22 meV per spin.", "All of one atom's couplings add up to: Cr +8.98 meV. In such a sum each counts as positive where it favours this order. In the model, parallel spins lie 22 meV per spin above this order, with the structure held.", "Cooled in UppASD, the model ends in a spiral or canted state, 2.2 meV per spin below this order. That gain is 33.3% of the cooled state's energy. In that state the Cr–Cr pairs at 2.94 Å that are parallel in this order have a mean cosine of −0.50, and the Cr–Cr pairs at 2.94 Å that are opposed in this order have a mean cosine of −0.50.", "In a classical Monte Carlo (UppASD) the cooled state orders at 3.7 K, against 53 K in mean field. Since that state isn't the collinear order that was calculated, neither of its temperatures is given as a value. In one direction its order has next to no stiffness, since its layers or chains are hardly coupled or since couplings cancel, and a lone layer or chain of such spins never quite orders. So the Monte Carlo's figure is only an estimate: the temperature at which the order spreads across the finite sample that was simulated, or across one of its layers. Whether and where the real crystal orders would depend on its anisotropy and on quantum fluctuations, which are left out.", "The remaining notes are on the crystal's structure and ground state.", "The magnetic order is undecided, since the lowest states are too close to rank with confidence.", "In rougher runs, whose k-points may differ, another magnetic order lies only 0.6 meV per Cr above the one that is given, and has a gap in r²SCAN+U that is about 0.3 eV narrower.", "A non-collinear magnetic order, of which none was calculated, is likely to be lower.", "In its magnetic order, a distortion shifts atoms by up to 0.02 Å, which is averaged out in the structure that is given."]}, "run_times": {"this_property": ["r²SCAN+U single point, 10 runs (30 atoms, spin-polarised): from 5 s (32 k-points) to 27 s (36 k-points) on 16 vCPUs, summing to 1.8 min.", "r²SCAN+U single point, 4 runs (spin-polarised): from 17 s (15 atoms, 4×4×4 k-mesh) to 31 s (30 atoms, 32 k-points) on 4 vCPUs (Intel Xeon), summing to 1.7 min.", "UppASD, classical Heisenberg Monte Carlo temperature scan with the model's ground state (6 spins and 54 couplings per cell, supercells of some thousands of spins): 53 s on 16 vCPUs (AMD EPYC).", "Together these used 49 vCPU-minutes."]}}